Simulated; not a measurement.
{"material": "Na(110) on LaScO₃(010) (orthorhombic perovskite structure)", "family": "metal films on oxides and halides", "design": {"metal": "Na(110)", "substrate": "LaScO3(010)"}, "interface": "Na(110) on LaScO₃(010) (orthorhombic perovskite structure)", "metal_structure": "bcc", "model": "A clean film on a clean face, at 0 K. It is strained to a common cell with at least six of its atoms to a layer, and never to a smaller one or a multiple of that, even where the two lattices match, so it usually meets the face at many different sites. The work of adhesion is the work to part them, or twice the metal's surface energy if that is less. The contact angle follows from it by the Young–Dupré equation.", "method": "r²SCAN+rVV10 with PAW at 450 eV, in the DFT code. The learned potential PET-MAD searched for the face's reconstruction and the film's placing, and DFT relaxed the lowest that it found, with the ceramic's lower half held and the film's outer layers rigid. There is no dipole correction. The ceramic's surface energy is that of the lowest reconstruction that PET-MAD found in short searches of the face's smallest cell and of larger ones, by r²SCAN+rVV10, with its own PAW datasets and a smooth cutoff centred on 540 eV. It was relaxed on the slab's top, and the underside's share was taken off, so that the value is for a slab with it on both faces. A longer search might lower it. Each material's crystal, the ceramic's surface energy, the metal's and an insulator's band edges were calculated once beforehand, and aren't among this design's timed runs. The crystals and edges are from the DFT code, and a surface energy whose method isn't given above is from the DFT code.", "check_against_measurements": {"summary": "The work of adhesion was compared with published wetting, mostly read at second hand (Harding 1970, Ogino 1973, Li 1992, Gladkikh 2015, and others). Nearly all is of liquid drops, whose works were divided by 0.78, the median ratio of the liquids' measured tensions to the calculated surface energies. On 46 pairs, changes were 0.73 J/m² off, against 0.84 for predicting none, but changes of substrate alone were no better than predicting none, and Fe, Co and Ni on silica came out about 1 J/m² too low. So the least change is supported only for a change of metal. A single contact angle, fitted to all pairs, does better, at 0.60. Pairs that reacted in the laboratory were left out, though some are allowed here, such as Ti on MgO. The angle was not scored, and the height and the barrier are unchecked. Three pairs that were found later, on Y₂O₃ and BaTiO₃, were missed by 0.4 to 0.6 J/m², and leave those figures nearly as they are. Only 16 of the listed crystals were compared, so the rest are unchecked, as are films of Sb, Bi and compounds.", "properties": {"work of adhesion": {"bar": "missed, with an error in a change of 0.73 J/m² where at most 0.45 was allowed, and 73% of signs right where 80% were needed", "least_change_taken_as_resolved": "0.8 J/m²"}}, "failed": {"a work of adhesion's change between two substrates": "an error in a change of 0.68 J/m², against a bar of 0.45 and 0.60 for predicting no change"}}, "warnings": ["This face is polar, so half of its outermost plane was moved to the slab's other side. A real one may be compensated otherwise."], "caution": "Some of these results are doubtful; see the notes after them.", "work_of_adhesion_J_per_m2": null, "work_to_part_J_per_m2": null, "work_to_part_before_sides_relax_J_per_m2": null, "work_to_part_by_PET_MAD_J_per_m2": null, "given_back_as_sides_relax_J_per_m2": null, "contact_angle_degrees": null, "metal_surface_energy_J_per_m2": 0.26, "ceramic_surface_energy_mean_of_both_faces_J_per_m2": 1.75, "first_layer_above_highest_ceramic_atom_angstrom": 1.19, "first_layer_to_nearest_ceramic_atom": {"Na–Sc": {"least_angstrom": 3.18, "mean_angstrom": 3.57, "film_atoms": 8, "film_atoms_near_the_least": 5, "near_means_within_angstrom": 0.35}, "Na–O": {"least_angstrom": 2.21, "mean_angstrom": 2.52, "film_atoms": 8, "film_atoms_near_the_least": 5, "near_means_within_angstrom": 0.35}, "Na–La": {"least_angstrom": 3.41, "mean_angstrom": 3.64, "film_atoms": 8, "film_atoms_near_the_least": 5, "near_means_within_angstrom": 0.35}}, "in_the_top_angstrom_of_a_cell_of_the_bare_face": "1 Sc and 2 O, for the reconstruction under the film", "area_angstrom2": 98.2, "film_principal_strains": [0.0093, -0.0297], "angle_as_laid_between_film_shortest_in_plane_bond_and_face_shortest_repeat_degrees": 53.7, "k_mesh": [5, 2, 1], "electron_barrier_with_HSE06_edges_eV": null, "ceramic_HSE06_gap_on_its_mesh_eV": 5.86, "barrier_range_over_the_middle_atoms_eV": null, "barrier_definition": "The bulk's HSE06 conduction edge, lined up on the electrostatic potential at the slab's middle atoms, less the slab's r²SCAN+rVV10 Fermi level. The range is the span of those atoms' line-ups. That span is between single sites of a thin, relaxed slab, and isn't the mean's error. In 173 test designs the innermost atoms alone moved the mean by at most about 0.25 eV.", "bulk_HSE06_and_r2SCAN_edges_seconds_on_16_CPUs": 309, "crystals": ["LaScO₃ is indexed in Pnma, with a = 5.776 Å, b = 8.071 Å, c = 5.665 Å, as DFT relaxed it. It started from the Crystallography Open Database's entry 1532823, which PET-MAD relaxed first."], "structure_relaxed_by_PET_MAD": {"cell_angstrom": [[0.0, 5.776, 0.0], [-16.994, 0.0, 0.0], [0.0, 0.0, 37.538]], "elements": ["Sc", "Sc", "Sc", "O", "O", "O", "O", "O", "O", "La", "La", "La", "La", "La", "La", "O", "O", "O", "O", "O", "O", "O", "O", "O", "O", "O", "O", "Sc", "Sc", "Sc", "Sc", "Sc", "Sc", "O", "O", "O", "O", "O", "O", "La", "La", "La", "La", "La", "La", "O", "O", "O", "O", "O", "O", "O", "O", "O", "O", "O", "O", "Sc", "Sc", "Sc", "Sc", "Sc", "Sc", "O", "O", "O", "O", "O", "O", "La", "La", "La", "La", "La", "La", "O", "O", "O", "O", "O", "O", "O", "O", "O", "O", "O", "O", "Sc", "Sc", "Sc", "Sc", "Sc", "Sc", "O", "O", "O", "O", "O", "O", "La", "La", "La", "La", "La", "La", "O", "O", "O", "O", "O", "O", "O", "O", "O", "O", "O", "O", "Sc", "Sc", "Sc", "Na", "Na", "Na", "Na", "Na", "Na", "Na", "Na", "Na", "Na", "Na", "Na", "Na", "Na", "Na", "Na", "Na", "Na", "Na", "Na", "Na", "Na", "Na", "Na", "Na", "Na", "Na", "Na", "Na", "Na", "Na", "Na"], "positions_angstrom": [[-8.589, 2.979, 5.5], [-2.924, 2.979, 5.5], [-14.254, 2.979, 5.5], [-9.936, 1.767, 5.837], [-4.271, 1.767, 5.837], [-15.6, 1.767, 5.837], [-9.547, 4.508, 5.894], [-3.883, 4.508, 5.894], [-15.212, 4.508, 5.894], [-8.633, 0.258, 7.429], [-2.969, 0.258, 7.429], [-14.298, 0.258, 7.429], [-11.15, 3.242, 7.424], [-5.485, 3.242, 7.424], [-16.814, 3.242, 7.424], [-7.783, 2.675, 7.278], [-2.118, 2.675, 7.278], [-13.447, 2.675, 7.278], [-6.37, 5.476, 7.501], [-0.705, 5.476, 7.501], [-12.034, 5.476, 7.501], [-9.67, 4.567, 9.017], [-4.006, 4.567, 9.017], [-15.335, 4.567, 9.017], [-10.138, 1.709, 8.992], [-4.473, 1.709, 8.992], [-15.802, 1.709, 8.992], [-8.462, 2.889, 9.463], [-2.798, 2.889, 9.463], [-14.127, 2.889, 9.463], [-11.384, 0.015, 9.402], [-5.719, 0.015, 9.402], [-0.055, 0.015, 9.402], [-7.339, 1.208, 9.883], [-1.674, 1.208, 9.883], [-13.004, 1.208, 9.883], [-6.839, 4.072, 9.923], [-1.174, 4.072, 9.923], [-12.503, 4.072, 9.923], [-8.449, 5.53, 11.47], [-2.785, 5.53, 11.47], [-14.114, 5.53, 11.47], [-5.719, 2.636, 11.471], [-0.055, 2.636, 11.471], [-11.384, 2.636, 11.471], [-9.04, 3.058, 11.447], [-3.376, 3.058, 11.447], [-14.705, 3.058, 11.447], [-10.779, 0.185, 11.461], [-5.114, 0.185, 11.461], [-16.444, 0.185, 11.461], [-6.822, 4.068, 13.063], [-1.158, 4.068, 13.063], [-12.487, 4.068, 13.063], [-7.339, 1.18, 13.063], [-1.675, 1.18, 13.063], [-13.004, 1.18, 13.063], [-11.329, 0.0, 13.481], [-5.665, 0.0, 13.481], [0.0, 0.0, 13.481], [-8.497, 2.888, 13.481], [-2.832, 2.888, 13.481], [-14.161, 2.888, 13.481], [-10.148, 1.675, 13.947], [-4.484, 1.675, 13.947], [-15.814, 1.677, 13.948], [-9.676, 4.564, 13.933], [-4.01, 4.565, 13.934], [-15.338, 4.565, 13.935], [-8.563, 0.243, 15.473], [-2.891, 0.241, 15.479], [-14.23, 0.246, 15.477], [-11.267, 3.126, 15.477], [-5.599, 3.124, 15.475], [-16.937, 3.125, 15.485], [-7.936, 2.683, 15.533], [-2.274, 2.68, 15.526], [-13.6, 2.684, 15.536], [-6.225, 5.581, 15.534], [-0.542, 5.586, 15.538], [-11.885, 5.583, 15.537], [-9.66, 4.599, 17.087], [-4.01, 4.586, 17.078], [-15.31, 4.609, 17.113], [-10.179, 1.701, 17.121], [-4.508, 1.689, 17.12], [-15.832, 1.7, 17.119], [-8.53, 2.886, 17.55], [-2.862, 2.888, 17.55], [-14.193, 2.886, 17.555], [-11.304, 5.777, 17.508], [-5.643, 5.774, 17.506], [-16.964, 5.781, 17.516], [-7.296, 1.217, 18.042], [-1.618, 1.222, 18.02], [-12.957, 1.216, 18.051], [-6.855, 4.122, 18.021], [-1.178, 4.122, 17.982], [-12.511, 4.123, 18.02], [-8.329, 5.463, 19.547], [-2.676, 5.478, 19.543], [-14.013, 5.458, 19.552], [-5.742, 2.632, 19.516], [-0.115, 2.638, 19.521], [-11.436, 2.633, 19.515], [-9.159, 3.169, 19.523], [-3.482, 3.145, 19.525], [-14.802, 3.166, 19.538], [-10.66, 0.192, 19.642], [-5.03, 0.183, 19.647], [-16.3, 0.214, 19.688], [-6.747, 4.082, 21.193], [-1.116, 4.165, 21.042], [-12.396, 4.079, 21.226], [-7.064, 1.164, 21.362], [-1.455, 1.131, 21.202], [-12.706, 1.164, 21.381], [-11.323, 5.629, 21.491], [-5.688, 5.63, 21.501], [-0.064, 5.656, 21.536], [-2.821, 5.886, 23.364], [-6.055, 8.546, 23.194], [-8.368, 5.846, 23.36], [-8.552, 8.569, 21.65], [-11.635, 2.748, 23.151], [-14.243, 8.553, 21.685], [-13.891, 5.796, 23.325], [-2.765, 8.605, 21.733], [-1.697, 5.756, 26.366], [-3.795, 8.663, 25.917], [-5.943, 5.745, 25.891], [-8.535, 8.66, 25.97], [-10.9, 5.738, 25.728], [-12.984, 8.649, 26.222], [-15.096, 5.765, 26.278], [-16.764, 8.658, 24.477], [-4.164, 5.712, 29.062], [-6.288, 8.6, 29.062], [-8.413, 5.712, 29.062], [-10.537, 8.6, 29.062], [-12.661, 5.712, 29.062], [-14.785, 8.6, 29.062], [-16.91, 5.712, 29.062], [-2.04, 8.6, 29.062], [-2.04, 5.712, 32.038], [-4.164, 8.6, 32.038], [-6.288, 5.712, 32.038], [-8.413, 8.6, 32.038], [-10.537, 5.712, 32.038], [-12.661, 8.6, 32.038], [-14.785, 5.712, 32.038], [-16.91, 8.6, 32.038]]}, "structure_relaxed_by_DFT": {"cell_angstrom": [[0.0, 5.776, 0.0], [-16.994, 0.0, 0.0], [0.0, 0.0, 37.538]], "elements": ["Sc", "Sc", "Sc", "O", "O", "O", "O", "O", "O", "La", "La", "La", "La", "La", "La", "O", "O", "O", "O", "O", "O", "O", "O", "O", "O", "O", "O", "Sc", "Sc", "Sc", "Sc", "Sc", "Sc", "O", "O", "O", "O", "O", "O", "La", "La", "La", "La", "La", "La", "O", "O", "O", "O", "O", "O", "O", "O", "O", "O", "O", "O", "Sc", "Sc", "Sc", "Sc", "Sc", "Sc", "O", "O", "O", "O", "O", "O", "La", "La", "La", "La", "La", "La", "O", "O", "O", "O", "O", "O", "O", "O", "O", "O", "O", "O", "Sc", "Sc", "Sc", "Sc", "Sc", "Sc", "O", "O", "O", "O", "O", "O", "La", "La", "La", "La", "La", "La", "O", "O", "O", "O", "O", "O", "O", "O", "O", "O", "O", "O", "Sc", "Sc", "Sc", "Na", "Na", "Na", "Na", "Na", "Na", "Na", "Na", "Na", "Na", "Na", "Na", "Na", "Na", "Na", "Na", "Na", "Na", "Na", "Na", "Na", "Na", "Na", "Na", "Na", "Na", "Na", "Na", "Na", "Na", "Na", "Na"], "positions_angstrom": [[-8.589, 2.979, 5.5], [-2.924, 2.979, 5.5], [-14.254, 2.979, 5.5], [-9.936, 1.767, 5.837], [-4.271, 1.767, 5.837], [-15.6, 1.767, 5.837], [-9.547, 4.508, 5.894], [-3.883, 4.508, 5.894], [-15.212, 4.508, 5.894], [-8.633, 0.258, 7.429], [-2.969, 0.258, 7.429], [-14.298, 0.258, 7.429], [-11.15, 3.242, 7.424], [-5.485, 3.242, 7.424], [-16.814, 3.242, 7.424], [-7.783, 2.675, 7.278], [-2.118, 2.675, 7.278], [-13.447, 2.675, 7.278], [-6.37, 5.476, 7.501], [-0.705, 5.476, 7.501], [-12.034, 5.476, 7.501], [-9.67, 4.567, 9.017], [-4.006, 4.567, 9.017], [-15.335, 4.567, 9.017], [-10.138, 1.709, 8.992], [-4.473, 1.709, 8.992], [-15.802, 1.709, 8.992], [-8.462, 2.889, 9.463], [-2.798, 2.889, 9.463], [-14.127, 2.889, 9.463], [-11.384, 0.015, 9.402], [-5.719, 0.015, 9.402], [-0.055, 0.015, 9.402], [-7.339, 1.208, 9.883], [-1.674, 1.208, 9.883], [-13.004, 1.208, 9.883], [-6.839, 4.072, 9.923], [-1.174, 4.072, 9.923], [-12.503, 4.072, 9.923], [-8.449, 5.53, 11.47], [-2.785, 5.53, 11.47], [-14.114, 5.53, 11.47], [-5.719, 2.636, 11.471], [-0.055, 2.636, 11.471], [-11.384, 2.636, 11.471], [-9.04, 3.058, 11.447], [-3.376, 3.058, 11.447], [-14.705, 3.058, 11.447], [-10.779, 0.185, 11.461], [-5.114, 0.185, 11.461], [-16.444, 0.185, 11.461], [-6.822, 4.068, 13.063], [-1.158, 4.068, 13.063], [-12.487, 4.068, 13.063], [-7.339, 1.18, 13.063], [-1.675, 1.18, 13.063], [-13.004, 1.18, 13.063], [-11.329, 0.0, 13.481], [-5.665, 0.0, 13.481], [0.0, 0.0, 13.481], [-8.497, 2.888, 13.481], [-2.832, 2.888, 13.481], [-14.161, 2.888, 13.481], [-10.167, 1.704, 13.911], [-4.504, 1.704, 13.91], [-15.832, 1.706, 13.912], [-9.658, 4.591, 13.897], [-3.992, 4.592, 13.9], [-15.319, 4.593, 13.896], [-8.557, 0.253, 15.483], [-2.881, 0.25, 15.488], [-14.226, 0.255, 15.484], [-11.276, 3.137, 15.483], [-5.608, 3.134, 15.483], [-16.944, 3.137, 15.494], [-7.939, 2.697, 15.508], [-2.28, 2.696, 15.504], [-13.602, 2.698, 15.512], [-6.222, 5.594, 15.514], [-0.541, 5.6, 15.516], [-11.885, 5.598, 15.516], [-9.672, 4.588, 17.044], [-4.008, 4.586, 17.048], [-15.328, 4.588, 17.057], [-10.174, 1.693, 17.085], [-4.508, 1.687, 17.092], [-15.826, 1.691, 17.086], [-8.537, 2.886, 17.542], [-2.868, 2.885, 17.545], [-14.2, 2.888, 17.55], [-11.3, 5.775, 17.503], [-5.639, 5.77, 17.501], [-16.955, 5.776, 17.515], [-7.316, 1.19, 17.987], [-1.633, 1.198, 17.963], [-12.97, 1.196, 18.004], [-6.846, 4.098, 17.968], [-1.17, 4.1, 17.934], [-12.505, 4.105, 17.972], [-8.323, 5.464, 19.553], [-2.678, 5.48, 19.535], [-13.999, 5.467, 19.568], [-5.753, 2.625, 19.514], [-0.122, 2.636, 19.52], [-11.447, 2.631, 19.516], [-9.166, 3.162, 19.487], [-3.488, 3.131, 19.494], [-14.803, 3.161, 19.507], [-10.666, 0.18, 19.603], [-5.034, 0.16, 19.604], [-16.3, 0.193, 19.634], [-6.77, 4.103, 21.137], [-1.141, 4.186, 20.995], [-12.407, 4.106, 21.172], [-7.053, 1.178, 21.213], [-1.422, 1.167, 21.092], [-12.719, 1.172, 21.244], [-11.326, 5.653, 21.467], [-5.693, 5.642, 21.473], [-0.07, 5.667, 21.496], [-2.887, 5.859, 23.434], [-6.046, 8.573, 23.173], [-8.407, 5.829, 23.392], [-8.557, 8.55, 21.63], [-11.582, 2.813, 23.16], [-14.237, 8.568, 21.68], [-13.913, 5.851, 23.307], [-2.753, 8.593, 21.731], [-1.668, 5.752, 26.375], [-3.791, 8.666, 25.875], [-5.961, 5.756, 25.915], [-8.526, 8.67, 25.977], [-10.907, 5.757, 25.746], [-12.982, 8.652, 26.211], [-15.09, 5.749, 26.268], [-16.749, 8.645, 24.474], [-4.165, 5.714, 29.057], [-6.29, 8.601, 29.057], [-8.414, 5.714, 29.057], [-10.538, 8.601, 29.057], [-12.662, 5.714, 29.057], [-14.786, 8.601, 29.057], [-16.911, 5.714, 29.057], [-2.041, 8.601, 29.057], [-2.041, 5.714, 32.034], [-4.165, 8.601, 32.034], [-6.29, 5.714, 32.034], [-8.414, 8.601, 32.034], [-10.538, 5.714, 32.034], [-12.662, 8.601, 32.034], [-14.786, 5.714, 32.034], [-16.911, 8.601, 32.034]]}, "notes_on_the_results": {"warnings": ["The first layer's atoms have moved sideways against one another by 1.5 Å in rms, so that layer has turned or rearranged under the rest of the film, and the results are for that structure.", "The film wasn't laid on the reconstruction whose surface energy is given, but on a costlier one. On the lower one its height, its structure and any barrier could differ a good deal.", "In every placing that PET-MAD tried, some atom left its layer, so this interface is not abrupt."], "why_null": "Values of work_of_adhesion_J_per_m2, work_to_part_J_per_m2, work_to_part_before_sides_relax_J_per_m2, work_to_part_by_PET_MAD_J_per_m2, given_back_as_sides_relax_J_per_m2, contact_angle_degrees, electron_barrier_with_HSE06_edges_eV and barrier_range_over_the_middle_atoms_eV that aren't known to be sound are left out."}, "run_times": ["search of a film's placings with PET-MAD (152 atoms): 359 s on 16 vCPUs (AMD EPYC).", "r²SCAN+rVV10 relaxation of a slab, 5 runs (32 to 152 atoms): 46 to 387 s each on 16 vCPUs (AMD EPYC, Intel Xeon).", "r²SCAN+rVV10 levels of a slab (152 atoms): 202 s on 16 vCPUs (AMD EPYC)."]}